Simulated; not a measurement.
{"series": "Loss of I from MCl3I as a radical, in the gas", "what_changes": "the central atom, M", "about": "These values are gathered from the members' own records, and the series may have further members that aren't given here. A pair of members is compared in the methods that have both. The methods disagree on it if two put it in opposite orders, each by more than any stated margin, and it's otherwise too close to tell if one is within that margin. Signs are counted likewise. A percentage is null where the mean size is within the margin. Agreement between methods doesn't show that they're right.", "quantities": [{"quantity": "the reaction's enthalpy at 298 K, in kJ/mol", "methods_and_checks": [{"for": ["TiCl3I", "ZrCl3I", "HfCl3I", "VCl3I"], "about": "Single points, in Gaussian bases, on PBE0-D3(BJ) structures, with shared vibrational and spin–orbit terms. CCSD(T) is in a triple-zeta basis, with MP2's correction to quadruple zeta. A member may never have been made. The check that follows covers only the members that are marked as within it. On 30 measured transition metals' bond enthalpies (nearly all to F, Cl or methyl, and none of them to Zr or Hf), ωB97M-V is off by a mean of 18 kJ/mol (4.8%), and passes the marks that were set beforehand."}, {"for": ["SiCl3I", "GeCl3I", "SnCl3I"], "about": "Single points, in Gaussian bases, on PBE0-D3(BJ) structures, with shared vibrational and spin–orbit terms. CCSD(T) is in a triple-zeta basis, with MP2's correction to quadruple zeta. A member may never have been made. The check that follows covers only the members that are marked as within it. On 36 measured main-group bond enthalpies (nearly all to H, halogens or alkyls, and none of them to Ga or In), ωB97M-V is off by a mean of 10 kJ/mol (3.1%), and passes the marks that were set beforehand."}], "members": [{"member": "TiCl3I", "note": "It's within the check. ωB97M-V's reaction energy is 45 kJ/mol below CCSD(T)'s 269 (both electronic), so the main value is unsure.", "ωB97M-V": 190.4, "PBE0-D3(BJ)": 224.9, "r²SCAN-D4": 256.1, "ωB97M(2)": 240.3, "CCSD(T)": 235.6}, {"member": "ZrCl3I", "ωB97M-V": 310.6, "PBE0-D3(BJ)": 326.7, "r²SCAN-D4": 330.1, "ωB97M(2)": 328.2, "CCSD(T)": 327.9}, {"member": "HfCl3I", "ωB97M-V": 339.0, "PBE0-D3(BJ)": 350.0, "r²SCAN-D4": 350.1, "ωB97M(2)": 355.6, "CCSD(T)": 355.6}, {"member": "VCl3I", "note": "It's within the check. ωB97M-V's reaction energy is 45 kJ/mol below CCSD(T)'s 201 (both electronic), so the main value is unsure. The DFT code warned of VCl3 in CCSD(T) (reference not lowest), so that method's value is less sure.", "ωB97M-V": 124.3, "PBE0-D3(BJ)": 159.5, "r²SCAN-D4": 198.7, "ωB97M(2)": 191.5, "CCSD(T)": 169.3}, {"member": "SiCl3I", "note": "It's within the check.", "ωB97M-V": 294.8, "PBE0-D3(BJ)": 292.5, "r²SCAN-D4": 283.7, "ωB97M(2)": 304.4, "CCSD(T)": 300.1}, {"member": "GeCl3I", "note": "It's within the check.", "ωB97M-V": 230.7, "PBE0-D3(BJ)": 240.6, "r²SCAN-D4": 232.0, "ωB97M(2)": 250.8, "CCSD(T)": 250.4}, {"member": "SnCl3I", "note": "It's within the check.", "ωB97M-V": 225.4, "PBE0-D3(BJ)": 232.5, "r²SCAN-D4": 225.1, "ωB97M(2)": 242.6, "CCSD(T)": 239.0}], "agreement": {"margin": 4.0, "all methods": {"on_each_member's_sign": {"agree": 7, "disagree": 0}, "on_each_pair's_order": {"agree": 19, "disagree": 2}}, "PBE0-D3(BJ) against ωB97M-V": {"on_each_member's_sign": {"agree": 7, "disagree": 0}, "on_each_pair's_order": {"agree": 21, "disagree": 0}, "mean_difference": 15.9, "mean_absolute_difference_as_percent_of_the_mean_size": 6.8, "mean_absolute_difference_in_changes_between_members_as_percent_of_their_mean_size": 18.2}, "r²SCAN-D4 against ωB97M-V": {"on_each_member's_sign": {"agree": 7, "disagree": 0}, "on_each_pair's_order": {"agree": 19, "disagree": 2}, "mean_difference": 22.9, "mean_absolute_difference_as_percent_of_the_mean_size": 10.7, "mean_absolute_difference_in_changes_between_members_as_percent_of_their_mean_size": 42.6}, "ωB97M(2) against ωB97M-V": {"on_each_member's_sign": {"agree": 7, "disagree": 0}, "on_each_pair's_order": {"agree": 20, "disagree": 0, "too_close_to_tell": 1}, "mean_difference": 28.3, "mean_absolute_difference_as_percent_of_the_mean_size": 11.6, "mean_absolute_difference_in_changes_between_members_as_percent_of_their_mean_size": 25.4}, "CCSD(T) against ωB97M-V": {"on_each_member's_sign": {"agree": 7, "disagree": 0}, "on_each_pair's_order": {"agree": 20, "disagree": 0, "too_close_to_tell": 1}, "mean_difference": 23.2, "mean_absolute_difference_as_percent_of_the_mean_size": 9.5, "mean_absolute_difference_in_changes_between_members_as_percent_of_their_mean_size": 19.5}}}, {"quantity": "the length of the bond that breaks, in Å", "methods_and_checks": ["Relaxed in PBE0-D3(BJ), in the DFT code. On 33 measured gas-phase bond lengths, PBE0-D3(BJ) is off by a mean of 0.009 Å (0.5%), and passes the marks that were set beforehand."], "members": [{"member": "TiCl3I", "PBE0-D3(BJ)": 2.532}, {"member": "ZrCl3I", "PBE0-D3(BJ)": 2.686}, {"member": "HfCl3I", "PBE0-D3(BJ)": 2.671}, {"member": "VCl3I", "PBE0-D3(BJ)": 2.487}, {"member": "SiCl3I", "PBE0-D3(BJ)": 2.411}, {"member": "GeCl3I", "PBE0-D3(BJ)": 2.476}, {"member": "SnCl3I", "PBE0-D3(BJ)": 2.638}]}]}